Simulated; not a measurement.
{"formula": "CaRuIn5", "space_group": "P4/mmm", "property": "Mössbauer parameters", "of": {"nucleus": "99Ru"}, "method": {"name": "r²SCAN", "program": "dft", "known_error": "In our tests its isomer shifts missed 11 measured ones by 0.06 mm/s on average, of a range of 1.9."}, "notes": ["The parameters are for atoms at rest. Velocities are for the γ ray of 89.4 keV. The coupling is eQVzz, for the excited level's tabulated quadrupole moment Q of +231 mb (Stone, IAEA, INDC(NDS)-0833, 2021).", "The isomer shift is against Ru metal, from the density at the nucleus by a straight line that is fitted to the measured shifts of 11 sites. Four of those are complex ions, which we calculated in salts of our own choice. We haven't compared this nucleus's calculated couplings with measured ones.", "Spin–orbit coupling is left out, which can move the gradients at and beside In. In our tests it moved some heavy elements' by next to nothing, and Bi's in Bi₂Se₃ by over half."], "caution": "Some of these results are doubtful; see the notes after them.", "structure": {"cell": {"a": 4.66, "c": 7.509}, "sites": [["Ca", "1a", 0, 0, 0], ["Ru", "1b", 0, 0, 0.5], ["In", "1c", 0.5, 0.5, 0], ["In", "4i", 0, 0.5, 0.3037]], "relaxed_in": "r²SCAN", "starting_structure": "a calculated one from the Alexandria database"}, "values": {"sites": {"Ru": {"isomer_shift_mm_per_s": -0.57, "quadrupole_coupling_mm_per_s": 0.04}}}, "ground_state": {"method": "r²SCAN", "program": "dft", "energy_above_hull_meV_per_atom": 79, "magnetic_order": "none"}, "notes_on_the_results": {"notes": ["At Ru, a coarser mesh of k-points changes the quadrupole coupling by 0.02 mm/s.", "So its gradient, in 10²¹ V/m², isn't given as a value: Vzz = +0.57 along c and η = 0.", "By Löwdin's projections, Ru's d orbitals hold 7.68 electrons, and dxy + dx²−y² − (dxz + dyz)/2 − dz² is +0.05, with z along the axis of Vzz. These counts move charge from anions to cations, so they compare only between sites with like neighbours, and to about 0.03 electron. A positive imbalance makes Vzz more positive, but uneven p orbitals, which aren't counted, often outweigh it."]}, "run_times": {"this_property": ["r²SCAN single point with electric field gradients (7 atoms, 2,366 k-points): 12 s on 16 vCPUs (AMD EPYC).", "r²SCAN single point with electric field gradients (7 atoms, 1,210 k-points): 20 s on 4 vCPUs (AMD EPYC).", "r²SCAN single point (7 atoms, 576 k-points): 22 s on 4 vCPUs (AMD EPYC).", "Together these used 6.0 vCPU-minutes."]}}